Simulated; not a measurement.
{"formula": "CaMgO2", "space_group": "Pmmn", "property": "refractive index and optical absorption", "method": {"name": "r²SCAN by independent particles, moved to HSE06's gap, without excitons, local fields, phonons or spin–orbit coupling", "program": "dft", "known_error": "In our tests on 54 crystals with direct gaps over 1.2 eV, it missed the refractive index measured below the gap by 3% on average, while Abbe numbers were about a quarter too high, and absorption near the edge was often only half the measured."}, "notes": ["The onsets rest on HSE06's gap, which is too narrow in such oxides, and leave out excitons, which lower a real edge and so take back some of that error: little of it in MgO, and more than all of it in cubic Li₂O.", "The remaining notes are on the crystal's structure and ground state.", "The gap in r²SCAN is typically 20 to 30% too narrow, by our tests."], "structure": {"origin_choice": 2, "cell": {"a": 3.148, "b": 4.598, "c": 6.398}, "sites": [["Ca", "2a", 0.25, 0.25, 0.1347], ["Mg", "2a", 0.25, 0.25, 0.6162], ["O", "2b", 0.25, 0.75, 0.147], ["O", "2b", 0.25, 0.75, 0.6022]], "relaxed_in": "r²SCAN", "starting_structure": "a calculated one from the Open Quantum Materials Database"}, "values": {"refractive_index_at_long_wavelengths": 1.79, "electronic_permittivity": 3.21, "refractive_index_at_589_nm": 1.81, "refractive_index_at_589_nm_by_polarisation": {"along a": 1.81, "along b": 1.82, "along c": 1.81}, "birefringence_at_long_wavelengths": 0.016, "birefringence_at_589_nm": 0.017, "abbe_number": 48, "onset_of_direct_absorption_at_1_per_μm_eV": 6.04, "onset_above_band_gap_eV": 0.09, "onset_of_direct_absorption_at_10_per_μm_eV": 6.54, "direct_absorption_at_589_nm_per_μm": 0, "efficiency_of_an_ideal_solar_cell_0.5_μm_thick_by_direct_absorption_percent": 0.0}, "ground_state": {"method": "r²SCAN", "program": "dft", "energy_above_hull_meV_per_atom": 95, "magnetic_order": "none"}, "notes_on_the_results": {"notes": ["Every transition is moved up by 0.87 eV, which makes the least direct gap 5.95 eV, as in HSE06. That is also its band gap.", "The transition across r²SCAN's least direct gap, at Γ, is forbidden or nearly so: its Kane energy 2|p|²/m is under 0.01 eV. The first transition at that point whose mean Kane energy is 1 eV or more lies 0.07 eV higher.", "Some polarisation reaches 1 per μm at 6.02 eV, and at 6.16 eV all of them do, a spread of 0.14 eV. By axis, it is first reached at 6.16 eV along a, 6.02 eV along b and 6.04 eV along c.", "Up to 13 eV, the mean ε₂, smoothed, has peaks of 3.2 at 7.7 eV and 4.7 at 10.8 eV."]}, "run_times": {"this_property": ["HSE06 single point with band energies (8 atoms, 72 k-points, bands at 3 k-points): 7 s on 16 vCPUs (AMD EPYC).", "r²SCAN single point with independent-particle optics, 2 runs (8 atoms, 200 k-points): 6 s (1 k-point for the optics, 25 empty bands) and 92 s (32 empty bands) on 4 vCPUs (AMD EPYC).", "Together these used 8.4 vCPU-minutes."]}}